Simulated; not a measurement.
{"formula": "Hf3ZrV8", "space_group": "P3m1", "property": "plasma frequency and Fermi velocity", "method": {"name": "r²SCAN", "program": "The DFT code and BoltzTraP2 26.3.1", "known_error": "In our tests on 28 metals, its plasma frequencies missed the measured ones by 13% in the median and were mostly too high, most of all in the magnets Fe and FeSn, at 1.7 and 2.6 times the measured."}, "notes": ["BoltzTraP2 interpolated the bands from 884 irreducible k-points. The sums over the Fermi surface are at 300 K, without spin–orbit coupling. The plasma frequency is Drude's, unscreened. All electrons are taken to have one mean free path λ, which isn't calculated. Correlations that make electrons heavier are left out.", "These are the figures of the magnetic order that is given, and can change much with that order.", "The remaining notes are on the crystal's structure and ground state.", "r²SCAN can give a metal moments that are too large, or that the real one lacks, and can choose the wrong order."], "values": {"plasma_frequency_eV": 2.72, "rms_fermi_velocity_1e5_m_per_s": 1.93, "resistivity_times_mean_free_path_1e-16_ohm_m2": 14.6, "lowest_plasma_frequency_eV": 2.25, "highest_plasma_frequency_eV": 2.93, "resistivity_times_mean_free_path_along_best_axis_1e-16_ohm_m2": 13.2, "resistivity_times_mean_free_path_along_worst_axis_1e-16_ohm_m2": 18.5, "spin_polarisation_of_current_percent": 23}, "structure": {"cell": {"a": 5.183, "c": 8.622}, "sites": [["Hf", "1a", 0, 0, 0], ["Hf", "1a", 0, 0, 0.3702], ["Hf", "1b", "1/3", "2/3", 0.4984], ["Zr", "1b", "1/3", "2/3", 0.8698], ["V", "1c", "2/3", "1/3", 0.4341], ["V", "1c", "2/3", "1/3", 0.9349], ["V", "3d", 0.4986, 0.5014, 0.1864], ["V", "3d", 0.8349, 0.1651, 0.683]], "relaxed_in": "r²SCAN", "starting_structure": "a calculated one from the Alexandria database"}, "ground_state": {"method": "r²SCAN", "program": "dft", "energy_above_hull_meV_per_atom": 34, "magnetic_order": "ferrimagnetic"}, "notes_on_the_results": {"notes": ["The plasma frequency is 2.93 eV in the ab plane and 2.25 along c, with a root mean square of 2.72.", "The resistivity times λ is 13.2 × 10⁻¹⁶ Ω m² in the ab plane and 18.5 along c, with a harmonic mean of 14.6.", "The mean plasma frequency is 2.13 eV for the majority spin and 1.69 eV for the minority spin, which add in squares. In these sums the two spins have 0.49 and 0.78 states per eV and atom, with root-mean-square velocities of 2.45 and 1.53 × 10⁵ m/s. With one relaxation time, the current's spin polarisation is 23%, in favour of the majority spin."]}, "run_times": {"this_property": ["r²SCAN single point with band energies, 8 runs (12 atoms, 450 k-points, spin-polarised): from 43 s (bands at 54 k-points) to 1.7 min (bands at 320 k-points) on 16 vCPUs (AMD EPYC), summing to 11 min.", "BoltzTraP2, band interpolation and Boltzmann transport, 4 runs (12 atoms, 26 bands): from 5 s (54 irreducible k-points) to 14 s (884 irreducible k-points) on 4 vCPUs (AMD EPYC), summing to 34 s.", "Together these used 3.0 vCPU-hours."]}}